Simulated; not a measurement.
{"molecule": "Co(CO)2(NO)(SMe2)", "what": "How dicarbonyl(dimethyl sulfide)(nitrosyl)cobalt ionises, takes up an electron and breaks into ions, in the gas", "formula": "C4H6CoNO3S", "ligands": {"CO": "carbonyl", "NO": "nitrosyl", "SMe2": "dimethyl sulfide"}, "about": "Each species is calculated as one molecule in vacuum, in its lowest form found. Molecules are chosen to fill series, and some have never been made.", "series": ["The ions of Co(CO)2(NO)L (L neutral), in the gas", "Ions by the loss of CO from Co(CO)2(NO)L (L neutral), in the gas", "Ions by the loss of NO from Co(CO)2(NO)L (L neutral), in the gas", "Ions by the loss of L from Co(CO)2(NO)L (L neutral), in the gas"], "method": {"program": "PySCF 2.15.1, with density fitting. Our own code converges most of its orbitals, by direct minimisation, moves the atoms, and does some of its sums in a faster order.", "structures": "Relaxed in ωB97X-D3(BJ) and def2-TZVP (def2-SVP on C and H past 12 atoms), with core potentials beyond Kr, and with diffuse s and p functions for an anion. Differences of its forces gave the harmonic vibrations. Hirshfeld's charges and spins rest on spherical, spin-restricted Hartree–Fock atoms in their ground configurations, with fractional fillings.", "search": "A neutral's shapes, conformers and spins were searched with the learned potential OrbMol-v2, and then with DFT. Each ion was relaxed in its likely spins, first in def2-SVP, from the neutral's structure, from forms that the potential proposed and, with up to 8 atoms, from stretched and bent ones. It's the lowest form that any start reached, even if its bonds changed. Other isomers weren't searched for, and may lie lower. A second search for Co(CO)2(NO)(SMe2)⁻ and Co(CO)(NO)(SMe2)⁻ started with a neutral ligand pulled off. DFT then also relaxed Co(CO)2(NO)(SMe2)⁻, Co(CO)(NO)(SMe2)⁻ and Co(CO)2(SMe2)⁻ from the potential's forms with an S–C bond of the dimethyl sulfide broken. No neutral had such a start, so an affinity to one of those forms includes the energy of its change of bonds. Whatever its spin, such a further form is given only if, with the shared terms, it's over 0.05 eV below the first in ωB97M-V, and below it in another functional too.", "energies": "Differences of single points on those structures, with all electrons and scalar relativity (X2C), in x2c-TZVPPall with diffuse s, p and d functions (on H, x2c-TZVPall with a diffuse s). Each electronic state is the lowest found in ωB97X-D3(BJ), and the other methods start from it. Open shells are unrestricted, and so is a singlet where that was found to lower it. The main method is ωB97M-V, whose VV10 term is added after convergence, and B2GP-PLYP is a double hybrid. Each species has the spin that is lowest in ωB97M-V, unless all three other functionals put another lower. PBE0, and r²SCAN more so, tend to spread a hole or an extra electron too widely, which makes such ions too stable. An anion counts only if it holds its electron, in ωB97M-V and at its own structure, since the energy of one that doesn't depends on the basis.", "shared_terms": "Every method's value includes the same spin–orbit shift, from two-component X2C with Boettger's screening, in a split-valence basis, with 30% exact and 70% non-collinear Slater exchange, whose spin part is scaled where a transition metal's spin would otherwise change. In tests that scaling itself lowered a state by up to 0.14 eV (2% of an ionisation energy), and which states had it isn't recorded. The shift can also miss much of a degenerate level's lowering, which matters most in small radicals of heavy metals. Adiabatic values and thresholds are for 0 K, with the same unscaled zero-point energies. Vertical ones have none. An affinity is positive where the anion lies below the neutral.", "neutrals_whose_search_was_refined_in_PBE0-D3(BJ)_in_dft": ["Co(CO)2(NO)(SMe2)", "Co(CO)(NO)(SMe2)", "CO", "NO", "Co(CO)2(NO)", "Me2S"]}, "checks_against_measurements": ["On 24 measured vertical ionisation energies of transition metals' compounds (d⁰ and d¹⁰ halides and oxides, metallocenes and two carbonyls), ωB97M-V is off by a mean of 0.22 eV (2.3%), which passes the limit of 5% that was set beforehand, as do its trends. It had no case like this one, so this counts as unchecked.", "On 23 measured adiabatic ionisation energies of transition metals' compounds (small oxides, carbonyls, Cp compounds and three monofluorides), ωB97M-V is off by a mean of 0.22 eV (2.9%), which passes the limit of 5% that was set beforehand, as do its trends. It had no case like this one, so this counts as unchecked.", "On 36 measured adiabatic electron affinities of transition metals' compounds (mostly oxides and carbonyls, with only two halides), ωB97M-V is off by a mean of 0.20 eV (9.8%), which passes the limit of 12% that was set beforehand, as do its trends. It had no case like this one, so this counts as unchecked.", "On 14 measured vertical detachment energies (two thirds of them of metal halides' closed-shell anions), ωB97M-V is off by a mean of 0.13 eV (2.7%), but that is too few to judge. It gave no value for 1 more. Its mean signed error is -2.0%, and its largest is 0.22 eV. Its differences between related molecules are 17% off, and 5 of the 5 that are clearly not zero have the right sign. The other methods' mean errors are PBE0-D3(BJ) 11.1% on 14, r²SCAN-D4 15.0% on 14, B2GP-PLYP-D3(BJ) 5.4% on 14, CCSD(T) 1.2% on 14.", "On 16 measured thresholds of dissociative ionisation (of halomethanes, three hydrides and three carbonyls), ωB97M-V is off by a mean of 0.25 eV (2.1%), which passes the limit of 3% that was set beforehand, as do its trends. It had no case like this one, so this counts as unchecked.", "Vertical affinities and the other thresholds have no check of their own."], "check_of_the_search": "120 of these molecules, of up to 25 atoms, were drawn at random and calculated again from other starts, with twice the search. Of 63 main-group ones, 59 kept their ionisation energies and adiabatic affinity within 0.05 eV (about 0.5% of an ionisation energy), and in 1 a value changed by over 0.2 eV or only one search found the ion. Of 57 with a transition metal, 54 kept their ionisation energies and adiabatic affinity within 0.05 eV (about 0.5% of an ionisation energy), and in none a value changed by over 0.2 eV or only one search found the ion.", "check_in_a_second_code": "Psi4 1.11 repeated ωB97M-V's single points for 56 small molecules drawn at random, from its own first guess and with no search for the electronic state. Of 99 adiabatic ionisation energies and affinities, 88 agree within 0.02 eV (about 0.2% of an ionisation energy, or 1% of an affinity), and 9 differ by over 0.1 eV. In 8 of those Psi4's total energies are the higher, as they would be if it stopped in a higher state. The median difference is 0.3 meV. ", "doubts": ["Some of these results are doubtful; see the notes after them."], "ionisation": {"vertical_ionisation_energy": {"eV": {"ωB97M-V": 7.33, "PBE0-D3(BJ)": 7.4, "r²SCAN-D4": 7.55, "B2GP-PLYP-D3(BJ)": 8.17}, "agreement": "They agree on its sign, and span 0.84 eV (11% of ωB97M-V's).", "of_which_eV": {"spin–orbit": 0.0}}, "adiabatic_ionisation_energy": {"eV": {"ωB97M-V": 6.72, "PBE0-D3(BJ)": 6.94, "r²SCAN-D4": 7.46, "B2GP-PLYP-D3(BJ)": 6.83}, "agreement": "They agree on its sign, and span 0.74 eV (11% of ωB97M-V's).", "of_which_eV": {"zero-point": -0.03, "spin–orbit": 0.0}}, "the_ion's_relaxation_from_the_neutral's_structure_in_ωB97M-V_eV": -0.58, "the_orbital_that_is_emptied_in_ωB97M-V": {"percent_on": {"Co 3d": 44, "N 2p": 21, "O 2p": 20, "C 2p": 9}, "rms_radius_Å": 1.7, "note": "One of the two states is a broken-symmetry singlet, which can make this orbital too local.", "without_that_electron_it_is_a": "doublet"}}, "attachment": {"vertical_electron_affinity": {"eV": {"ωB97M-V": 0.06, "PBE0-D3(BJ)": 0.25, "r²SCAN-D4": 0.41, "B2GP-PLYP-D3(BJ)": -0.19}, "agreement": "They disagree on its sign, and span 0.60 eV (1000% of ωB97M-V's).", "of_which_eV": {"spin–orbit": 0.0}}, "adiabatic_electron_affinity": {"the_ion_is": "rearranged", "eV": {"ωB97M-V": 0.87, "PBE0-D3(BJ)": 1.12, "r²SCAN-D4": 1.29, "B2GP-PLYP-D3(BJ)": 0.01}, "agreement": "They leave its sign open, as one is within 0.05 eV of zero, and span 1.28 eV (147% of ωB97M-V's).", "of_which_eV": {"zero-point": 0.05, "spin–orbit": 0.0}}, "anion's_vertical_detachment_energy": {"the_ion_is": "rearranged", "eV": {"ωB97M-V": 2.53, "PBE0-D3(BJ)": 2.48, "r²SCAN-D4": 2.35, "B2GP-PLYP-D3(BJ)": 2.49}, "agreement": "They agree on its sign, and span 0.18 eV (7% of ωB97M-V's).", "of_which_eV": {"spin–orbit": 0.0}}, "the_ion's_relaxation_from_the_neutral's_structure_in_ωB97M-V_eV": -0.76, "the_extra_electron's_orbital_in_the_relaxed_anion_in_ωB97M-V": {"percent_on": {"O 2p": 32, "C 2p": 20, "N 2p": 18, "Co 3d": 9, "C 2s": 7, "S 3p": 6, "beyond the free atoms' filled and partly filled shells": 6}, "rms_radius_Å": 2.2, "note": "One of the two states is a broken-symmetry singlet, which can make this orbital too local.", "without_that_electron_it_is_a": "singlet"}, "notes": ["Co(CO)2(NO)(SMe2)⁻ has 1 stretched or broken C–S bond (3.63 Å) and 1 new C–C contact at a bonding distance (1.53 Å).", "A spectrum is unlikely to show the adiabatic value, since that form is so unlike the neutral, and a barrier may lie between them.", "In ωB97M-V a doublet form of Co(CO)2(NO)(SMe2)⁻ with its dimethyl sulfide whole, in loosely held pieces, lies 0.08 eV higher at 0 K, and gives an affinity of 0.79 eV. In the search's def2-SVP, the lowest form with the neutral's bonds is a doublet 0.5 eV above the lowest of all, and may not be a minimum."]}, "breaking": {"a_threshold_is": "The least energy that an electron has to bring, for two parts at rest in their lowest forms. An ion can appear later than that, since no barrier or rate of breaking is calculated, and attachment happens only at the molecule's resonances, which aren't calculated either. A negative threshold means that the step gives out energy. To break a bond into neutrals or an ion pair, an electron usually has to excite the molecule first, which can take several eV more than the energy given. Only the breaks that are listed were calculated, and another, such as one within a ligand or the loss of H2 or HX, may need less.", "breaks": [{"parts": [{"species": "Co(CO)(NO)(SMe2)", "name": "carbonyl(dimethyl sulfide)(nitrosyl)cobalt", "spins": {"Co(CO)(NO)(SMe2)": "singlet", "Co(CO)(NO)(SMe2)⁺": "doublet", "Co(CO)(NO)(SMe2)⁻": "doublet"}, "in_ωB97M-V_eV": {"adiabatic ionisation energy": 6.48, "adiabatic electron affinity, to Co(CO)(NO)(SMe2)⁻ (rearranged)": 1.66}, "notes": ["Co(CO)(NO)(SMe2)⁻ has 1 stretched or broken C–S bond (3.65 Å) and 1 new Co–C contact at a bonding distance (2.05 Å).", "In ωB97M-V a doublet form of Co(CO)(NO)(SMe2)⁻ with its dimethyl sulfide whole, in loosely held pieces, lies 1.04 eV higher at 0 K, and gives an affinity of 0.62 eV. In the search's def2-SVP, the lowest form with the neutral's bonds is a doublet 1.4 eV above the lowest of all, and may not be a minimum."]}, {"species": "CO", "name": "carbon monoxide", "spins": {"CO": "singlet", "CO⁺": "doublet"}, "in_ωB97M-V_eV": {"adiabatic ionisation energy": 14.21}, "notes": ["No form of CO⁻ was found that holds its electron and lies less than 1 eV above CO, in ωB97X-D3(BJ) and without zero-point energy."]}], "thresholds": [{"bond dissociation energy at 0 K": "Co(CO)2(NO)(SMe2) → Co(CO)(NO)(SMe2) + CO", "eV": {"ωB97M-V": 1.1, "PBE0-D3(BJ)": 1.35, "r²SCAN-D4": 1.78, "B2GP-PLYP-D3(BJ)": 1.39}, "agreement": "They agree on its sign, and span 0.68 eV (62% of ωB97M-V's).", "of_which_eV": {"zero-point": -0.1, "spin–orbit": 0.0}}, {"dissociative ionisation": "e⁻ + Co(CO)2(NO)(SMe2) → Co(CO)(NO)(SMe2)⁺ + CO + 2 e⁻", "eV": {"ωB97M-V": 7.58, "PBE0-D3(BJ)": 7.96, "r²SCAN-D4": 8.71, "B2GP-PLYP-D3(BJ)": 8.77}, "agreement": "They agree on its sign, and span 1.19 eV (16% of ωB97M-V's).", "of_which_eV": {"zero-point": -0.1, "spin–orbit": 0.0}, "dissociation_energy_of_Co(CO)2(NO)(SMe2)⁺_into_these_in_ωB97M-V_eV": 0.87}, {"dissociative ionisation": "e⁻ + Co(CO)2(NO)(SMe2) → Co(CO)(NO)(SMe2) + CO⁺ + 2 e⁻", "eV": {"ωB97M-V": 15.31, "PBE0-D3(BJ)": 15.33, "r²SCAN-D4": 15.61, "B2GP-PLYP-D3(BJ)": 15.42}, "agreement": "They agree on its sign, and span 0.30 eV (2% of ωB97M-V's).", "of_which_eV": {"zero-point": -0.09, "spin–orbit": 0.0}, "dissociation_energy_of_Co(CO)2(NO)(SMe2)⁺_into_these_in_ωB97M-V_eV": 8.6}, {"dissociative attachment": "e⁻ + Co(CO)2(NO)(SMe2) → Co(CO)(NO)(SMe2)⁻ (rearranged) + CO", "eV": {"ωB97M-V": -0.56, "PBE0-D3(BJ)": -0.28, "r²SCAN-D4": 0.0, "B2GP-PLYP-D3(BJ)": 0.39}, "agreement": "They disagree on its sign, and span 0.95 eV (170% of ωB97M-V's).", "of_which_eV": {"zero-point": -0.25, "spin–orbit": 0.0}, "dissociation_energy_of_Co(CO)2(NO)(SMe2)⁻_into_these_in_ωB97M-V_eV": 0.31}, {"ion pair": "e⁻ + Co(CO)2(NO)(SMe2) → Co(CO)(NO)(SMe2)⁻ (rearranged) + CO⁺ + e⁻", "eV": {"ωB97M-V": 13.66, "PBE0-D3(BJ)": 13.7, "r²SCAN-D4": 13.84, "B2GP-PLYP-D3(BJ)": 14.41}, "agreement": "They agree on its sign, and span 0.75 eV (5% of ωB97M-V's).", "of_which_eV": {"zero-point": -0.24, "spin–orbit": 0.0}}]}, {"parts": [{"species": "Co(CO)2(SMe2)", "name": "dicarbonyl(dimethyl sulfide)cobalt", "spins": {"Co(CO)2(SMe2)": "doublet", "Co(CO)2(SMe2)⁺": "triplet", "Co(CO)2(SMe2)⁻": "triplet"}, "in_ωB97M-V_eV": {"adiabatic ionisation energy": 5.86, "adiabatic electron affinity, to Co(CO)2(SMe2)⁻ (rearranged)": 1.91}, "notes": ["Co(CO)2(SMe2)⁻ has 1 stretched or broken C–S bond (3.76 Å) and 1 new Co–C contact at a bonding distance (2.05 Å).", "In ωB97M-V a singlet form of Co(CO)2(SMe2)⁻ with its dimethyl sulfide whole lies 1.35 eV higher at 0 K, and gives an affinity of 0.56 eV."]}, {"species": "NO", "name": "nitric oxide", "spins": {"NO": "doublet", "NO⁺": "singlet", "NO⁻": "triplet"}, "in_ωB97M-V_eV": {"adiabatic ionisation energy": 9.35, "adiabatic electron affinity": 0.11}}], "thresholds": [{"bond dissociation energy at 0 K": "Co(CO)2(NO)(SMe2) → Co(CO)2(SMe2) + NO", "eV": {"ωB97M-V": 1.69, "PBE0-D3(BJ)": 1.88, "r²SCAN-D4": 2.52, "B2GP-PLYP-D3(BJ)": 1.95}, "agreement": "They agree on its sign, and span 0.83 eV (49% of ωB97M-V's).", "of_which_eV": {"zero-point": -0.09, "spin–orbit": -0.01}}, {"dissociative ionisation": "e⁻ + Co(CO)2(NO)(SMe2) → Co(CO)2(SMe2)⁺ + NO + 2 e⁻", "eV": {"ωB97M-V": 7.55, "PBE0-D3(BJ)": 8.0, "r²SCAN-D4": 9.14, "B2GP-PLYP-D3(BJ)": 7.76}, "agreement": "They agree on its sign, and span 1.59 eV (21% of ωB97M-V's).", "of_which_eV": {"zero-point": -0.1, "spin–orbit": -0.01}, "dissociation_energy_of_Co(CO)2(NO)(SMe2)⁺_into_these_in_ωB97M-V_eV": 0.83}, {"dissociative ionisation": "e⁻ + Co(CO)2(NO)(SMe2) → Co(CO)2(SMe2) + NO⁺ + 2 e⁻", "eV": {"ωB97M-V": 11.03, "PBE0-D3(BJ)": 11.45, "r²SCAN-D4": 12.1, "B2GP-PLYP-D3(BJ)": 11.29}, "agreement": "They agree on its sign, and span 1.07 eV (10% of ωB97M-V's).", "of_which_eV": {"zero-point": -0.06, "spin–orbit": 0.0}, "dissociation_energy_of_Co(CO)2(NO)(SMe2)⁺_into_these_in_ωB97M-V_eV": 4.32}, {"dissociative attachment": "e⁻ + Co(CO)2(NO)(SMe2) → Co(CO)2(SMe2)⁻ (rearranged) + NO", "eV": {"ωB97M-V": -0.23, "PBE0-D3(BJ)": 0.04, "r²SCAN-D4": 0.54, "B2GP-PLYP-D3(BJ)": 0.06}, "agreement": "They disagree on its sign, and span 0.77 eV (335% of ωB97M-V's).", "of_which_eV": {"zero-point": -0.24, "spin–orbit": 0.0}, "dissociation_energy_of_Co(CO)2(NO)(SMe2)⁻_into_these_in_ωB97M-V_eV": 0.64}, {"dissociative attachment": "e⁻ + Co(CO)2(NO)(SMe2) → Co(CO)2(SMe2) + NO⁻", "eV": {"ωB97M-V": 1.58, "PBE0-D3(BJ)": 1.68, "r²SCAN-D4": 2.22, "B2GP-PLYP-D3(BJ)": 1.89}, "agreement": "They agree on its sign, and span 0.64 eV (41% of ωB97M-V's).", "of_which_eV": {"zero-point": -0.12, "spin–orbit": 0.0}, "dissociation_energy_of_Co(CO)2(NO)(SMe2)⁻_into_these_in_ωB97M-V_eV": 2.45}, {"ion pair": "e⁻ + Co(CO)2(NO)(SMe2) → Co(CO)2(SMe2)⁺ + NO⁻ + e⁻", "eV": {"ωB97M-V": 7.44, "PBE0-D3(BJ)": 7.8, "r²SCAN-D4": 8.85, "B2GP-PLYP-D3(BJ)": 7.7}, "agreement": "They agree on its sign, and span 1.41 eV (19% of ωB97M-V's).", "of_which_eV": {"zero-point": -0.13, "spin–orbit": 0.0}}]}, {"parts": [{"species": "Co(CO)2(NO)", "name": "dicarbonyl(nitrosyl)cobalt", "spins": {"Co(CO)2(NO)": "singlet", "Co(CO)2(NO)⁺": "doublet", "Co(CO)2(NO)⁻": "doublet"}, "in_ωB97M-V_eV": {"adiabatic ionisation energy": 7.26, "adiabatic electron affinity": 1.56}}, {"species": "Me2S", "name": "dimethyl sulfide", "spins": {"Me2S": "singlet", "Me2S⁺": "doublet"}, "in_ωB97M-V_eV": {"adiabatic ionisation energy": 8.57}, "notes": ["No form of Me2S⁻ was found that holds its electron and lies less than 1 eV above Me2S, in ωB97X-D3(BJ) and without zero-point energy."]}], "thresholds": [{"bond dissociation energy at 0 K": "Co(CO)2(NO)(SMe2) → Co(CO)2(NO) + Me2S", "eV": {"ωB97M-V": 1.05, "PBE0-D3(BJ)": 1.17, "r²SCAN-D4": 1.39, "B2GP-PLYP-D3(BJ)": 1.32}, "agreement": "They agree on its sign, and span 0.34 eV (32% of ωB97M-V's).", "of_which_eV": {"zero-point": -0.06, "spin–orbit": 0.0}}, {"dissociative ionisation": "e⁻ + Co(CO)2(NO)(SMe2) → Co(CO)2(NO)⁺ + Me2S + 2 e⁻", "eV": {"ωB97M-V": 8.32, "PBE0-D3(BJ)": 8.73, "r²SCAN-D4": 9.49, "B2GP-PLYP-D3(BJ)": 8.62}, "agreement": "They agree on its sign, and span 1.17 eV (14% of ωB97M-V's).", "of_which_eV": {"zero-point": -0.08, "spin–orbit": 0.0}, "dissociation_energy_of_Co(CO)2(NO)(SMe2)⁺_into_these_in_ωB97M-V_eV": 1.6}, {"dissociative ionisation": "e⁻ + Co(CO)2(NO)(SMe2) → Co(CO)2(NO) + Me2S⁺ + 2 e⁻", "eV": {"ωB97M-V": 9.62, "PBE0-D3(BJ)": 9.6, "r²SCAN-D4": 9.77, "B2GP-PLYP-D3(BJ)": 9.84}, "agreement": "They agree on its sign, and span 0.24 eV (2% of ωB97M-V's).", "of_which_eV": {"zero-point": -0.1, "spin–orbit": 0.0}, "dissociation_energy_of_Co(CO)2(NO)(SMe2)⁺_into_these_in_ωB97M-V_eV": 2.91}, {"dissociative attachment": "e⁻ + Co(CO)2(NO)(SMe2) → Co(CO)2(NO)⁻ + Me2S", "eV": {"ωB97M-V": -0.5, "PBE0-D3(BJ)": -0.6, "r²SCAN-D4": -0.65, "B2GP-PLYP-D3(BJ)": -0.35}, "agreement": "They agree on its sign, and span 0.30 eV (60% of ωB97M-V's).", "of_which_eV": {"zero-point": -0.07, "spin–orbit": 0.0}, "dissociation_energy_of_Co(CO)2(NO)(SMe2)⁻_into_these_in_ωB97M-V_eV": 0.37}, {"ion pair": "e⁻ + Co(CO)2(NO)(SMe2) → Co(CO)2(NO)⁻ + Me2S⁺ + e⁻", "eV": {"ωB97M-V": 8.07, "PBE0-D3(BJ)": 7.84, "r²SCAN-D4": 7.73, "B2GP-PLYP-D3(BJ)": 8.17}, "agreement": "They agree on its sign, and span 0.44 eV (5% of ωB97M-V's).", "of_which_eV": {"zero-point": -0.11, "spin–orbit": 0.0}}]}], "notes": ["In ωB97M-V the lowest dissociative ionisation here is e⁻ + Co(CO)2(NO)(SMe2) → Co(CO)2(SMe2)⁺ + NO + 2 e⁻, at 7.55 eV. Another is lower in PBE0-D3(BJ) and r²SCAN-D4.", "In ωB97M-V the lowest dissociative attachment here is e⁻ + Co(CO)2(NO)(SMe2) → Co(CO)(NO)(SMe2)⁻ (rearranged) + CO, at -0.56 eV. Another is lower in PBE0-D3(BJ), r²SCAN-D4 and B2GP-PLYP-D3(BJ).", "Of the thresholds given, the lowest whose ion keeps its own bonds is e⁻ + Co(CO)2(NO)(SMe2) → Co(CO)2(NO)⁻ + Me2S, at -0.50 eV."]}, "structures": [{"species": "Co(CO)2(NO)(SMe2)", "spin": "singlet", "⟨S²⟩_in_ωB97M-V": 1.04, "in_ωB97X-D3(BJ)": {"parts": [{"part": "Co", "count": 1, "Hirshfeld_charge_e": -0.03, "Hirshfeld_spin": 1.22}, {"part": "CO", "count": 2, "distances_Å": {"Co–C": 1.836}, "Hirshfeld_charge_e": -0.01, "Hirshfeld_spin": -0.04}, {"part": "NO", "count": 1, "distances_Å": {"Co–N": 1.704}, "Hirshfeld_charge_e": -0.2, "Hirshfeld_spin": -1.16}, {"part": "SMe2", "count": 1, "distances_Å": {"Co–S": 2.307}, "Hirshfeld_charge_e": 0.25, "Hirshfeld_spin": 0.02}], "angles_degrees": {"C–Co–C": [103], "C–Co–N": [120], "C–Co–S": [101], "N–Co–S": [110]}, "zero_point_energy_eV": 2.767, "atoms_Å": "Co 0.000 0.000 0.000; C -0.786 -1.618 0.369; O -1.238 -2.635 0.620; C 0.059 0.030 -1.835; O 0.139 0.053 -2.972; N 1.355 0.505 0.901; O 2.273 0.872 1.535; C -1.091 3.049 0.016; S -1.769 1.429 0.389; C -1.832 1.533 2.180; H -1.791 3.836 0.330; H -0.949 3.100 -1.072; H -0.118 3.177 0.511; H -2.184 0.561 2.550; H -2.535 2.318 2.492; H -0.829 1.729 2.585"}}, {"species": "Co(CO)2(NO)(SMe2)⁺", "spin": "doublet", "⟨S²⟩_in_ωB97M-V": 1.48, "starts_relaxed": {"by the learned potential": 26, "by DFT": 3}, "in_ωB97X-D3(BJ)": {"parts": [{"part": "Co", "count": 1, "Hirshfeld_charge_e": 0.13, "Hirshfeld_spin": 1.71}, {"part": "CO", "count": 1, "distances_Å": {"Co–C": 1.963}, "Hirshfeld_charge_e": 0.16, "Hirshfeld_spin": 0.01}, {"part": "CO", "count": 1, "distances_Å": {"Co–C": 1.938}, "Hirshfeld_charge_e": 0.16, "Hirshfeld_spin": 0.01}, {"part": "NO", "count": 1, "distances_Å": {"Co–N": 1.798}, "Hirshfeld_charge_e": 0.15, "Hirshfeld_spin": -0.79}, {"part": "SMe2", "count": 1, "distances_Å": {"Co–S": 2.31}, "Hirshfeld_charge_e": 0.4, "Hirshfeld_spin": 0.06}], "angles_degrees": {"C–Co–C": [99], "C–Co–N": [102, 113], "C–Co–S": [102, 104], "N–Co–S": [132]}, "zero_point_energy_eV": 2.739, "atoms_Å": "Co 0.000 0.000 0.000; C -1.228 -0.062 -1.530; O -2.001 -0.154 -2.342; C -0.581 1.677 0.779; O -0.915 2.656 1.222; N 1.599 0.118 -0.814; O 2.517 0.557 -1.314; C -0.934 -3.122 0.619; S -0.888 -1.542 1.474; C -2.636 -1.195 1.694; H 0.103 -3.407 0.396; H -1.376 -3.875 1.286; H -1.513 -3.053 -0.312; H -2.721 -0.224 2.201; H -3.073 -1.971 2.337; H -3.161 -1.162 0.730"}}, {"species": "Co(CO)2(NO)(SMe2)⁻", "spin": "doublet", "⟨S²⟩_in_ωB97M-V": 1.22, "spins_relaxed": ["doublet", "quartet"], "electronic_energies_of_other_low_spins_over_this_one_eV": {"quartet": {"ωB97M-V": 0.42, "PBE0-D3(BJ)": 0.54, "r²SCAN-D4": 0.95, "B2GP-PLYP-D3(BJ)": -0.28}}, "starts_relaxed": {"by the learned potential": 26, "by DFT": 10}, "in_ωB97X-D3(BJ)": {"parts": [{"part": "Co", "count": 1, "Hirshfeld_charge_e": 0.01, "Hirshfeld_spin": 1.15}, {"part": "CO", "count": 1, "distances_Å": {"Co–C": 1.808}, "Hirshfeld_charge_e": -0.07, "Hirshfeld_spin": 0.0}, {"part": "CO", "count": 1, "distances_Å": {"Co–C": 1.948}, "Hirshfeld_charge_e": -0.28, "Hirshfeld_spin": -0.06}, {"part": "NO", "count": 1, "distances_Å": {"Co–N": 1.678}, "Hirshfeld_charge_e": -0.25, "Hirshfeld_spin": -0.21}, {"part": "SMe2", "count": 1, "distances_Å": {"Co–S": 2.256}, "Hirshfeld_charge_e": -0.41, "Hirshfeld_spin": 0.12}], "angles_degrees": {"C–Co–C": [93], "C–Co–N": [91, 127], "C–Co–S": [101, 111], "N–Co–S": [126]}, "zero_point_energy_eV": 2.718, "atoms_Å": "Co 0.000 0.000 0.000; C -0.432 -0.372 -1.715; O -0.784 -0.596 -2.784; C -1.840 -0.219 0.601; O -2.661 -1.014 0.180; N 0.528 -1.083 1.168; O 0.534 -1.938 1.983; C -2.232 0.761 1.706; S 0.543 2.185 -0.141; C -0.148 2.825 -1.691; H -2.004 1.786 1.379; H -1.601 0.566 2.588; H -3.298 0.649 1.968; H 0.284 2.319 -2.570; H 0.070 3.902 -1.780; H -1.241 2.694 -1.726"}}], "notes_on_the_results": {"doubts": ["ωB97M-V lies 0.38 eV outside the other functionals' range for e⁻ + Co(CO)2(NO)(SMe2) → Co(CO)(NO)(SMe2)⁺ + CO + 2 e⁻ (and over 0.3 eV for 1 more threshold), so the main value is unsure. In smaller compounds of transition metals where it did so, CCSD(T) usually lay towards the others.", "The double hybrid lies 0.86 eV outside the other functionals' range for the adiabatic electron affinity (and over 0.6 eV for the vertical ionisation energy). Either side may be wrong, as where one determinant describes a species badly.", "In ωB97M-V, Co(CO)2(NO)(SMe2) is a mixture of spins (⟨S²⟩ is 1.04, against 0.00 for a pure singlet), and no energy is corrected for that.", "In ωB97M-V, Co(CO)2(NO)(SMe2)⁺ is a mixture of spins (⟨S²⟩ is 1.48, against 0.75 for a pure doublet), and no energy is corrected for that.", "The methods disagree on the spin of Co(CO)2(NO)(SMe2)⁻: the quartet is lower in B2GP-PLYP-D3(BJ), by up to 0.28 eV. The relaxed Co(CO)2(NO)(SMe2)⁻ is taken as the doublet in every method.", "In B2GP-PLYP-D3(BJ) the first search's form of Co(CO)2(NO)(SMe2)⁻ is lower than the one given, by up to 0.14 eV.", "The methods disagree on the form of Co(CO)2(NO)(SMe2)⁻: another is lower in B2GP-PLYP-D3(BJ), by up to 0.60 eV.", "In ωB97M-V, Co(CO)2(NO)(SMe2)⁻ is a mixture of spins (⟨S²⟩ is 1.22, against 0.75 for a pure doublet), and no energy is corrected for that.", "In B2GP-PLYP-D3(BJ), Co(CO)2(NO)(SMe2)⁻ slid away from the electronic state that it started in.", "In ωB97M-V, Co(CO)(NO)(SMe2) is a mixture of spins (⟨S²⟩ is 1.28, against 0.00 for a pure singlet), and no energy is corrected for that.", "In ωB97M-V, Co(CO)(NO)(SMe2)⁺ is a mixture of spins (⟨S²⟩ is 1.48, against 0.75 for a pure doublet), and no energy is corrected for that.", "In B2GP-PLYP-D3(BJ), Co(CO)(NO)(SMe2)⁺ slid away from the electronic state that it started in.", "In ωB97M-V, Co(CO)(NO)(SMe2)⁻ is a mixture of spins (⟨S²⟩ is 2.01, against 0.75 for a pure doublet), and no energy is corrected for that.", "In the reference determinant of B2GP-PLYP-D3(BJ), Co(CO)2(SMe2) is a mixture of spins (⟨S²⟩ is 1.49, against 0.75 for a pure doublet), which makes B2GP-PLYP-D3(BJ) less sure.", "The methods disagree on the spin of Co(CO)2(SMe2)⁻: the singlet is lower in r²SCAN-D4 and B2GP-PLYP-D3(BJ), by up to 1.38 eV. The relaxed Co(CO)2(SMe2)⁻ is taken as the triplet in every method.", "The methods disagree on the form of Co(CO)2(SMe2)⁻: another is lower in B2GP-PLYP-D3(BJ), by up to 2.53 eV.", "In the reference determinant of B2GP-PLYP-D3(BJ), Co(CO)2(SMe2)⁻ is a mixture of spins (⟨S²⟩ is 2.36, against 2.00 for a pure triplet), which makes B2GP-PLYP-D3(BJ) less sure.", "In ωB97M-V, Co(CO)2(NO) is a mixture of spins (⟨S²⟩ is 1.17, against 0.00 for a pure singlet), and no energy is corrected for that.", "In ωB97M-V, Co(CO)2(NO)⁺ is a mixture of spins (⟨S²⟩ is 1.47, against 0.75 for a pure doublet), and no energy is corrected for that.", "In ωB97M-V, Co(CO)2(NO)⁻ is a mixture of spins (⟨S²⟩ is 1.39, against 0.75 for a pure doublet), and no energy is corrected for that.", "In ωB97M-V, Co(CO)2(NO)(SMe2)⁺ at the neutral's structure is a mixture of spins (⟨S²⟩ is 1.33, against 0.75 for a pure doublet), and no energy is corrected for that.", "In B2GP-PLYP-D3(BJ), Co(CO)2(NO)(SMe2)⁺ at the neutral's structure slid away from the electronic state that it started in.", "In ωB97M-V, Co(CO)2(NO)(SMe2)⁻ at the neutral's structure is a mixture of spins (⟨S²⟩ is 0.98, against 0.75 for a pure doublet), and no energy is corrected for that.", "In ωB97M-V, Co(CO)2(NO)(SMe2) at the anion's structure is a mixture of spins (⟨S²⟩ is 1.13, against 0.00 for a pure singlet), and no energy is corrected for that."]}, "run_times": ["ωB97X-D3(BJ) relaxations of a neutral species, with its vibrations, and its single points in four functionals and with spin–orbit coupling, and its ions at that structure, its Hartree–Fock orbitals and its dipole in small fields, in PySCF, 4 runs (7 to 16 atoms): 1,044 to 2,958 s each on 8 vCPUs (AMD EPYC, Intel Xeon).", "search over the ions' shapes, conformers and spins, with the learned potential OrbMol-v2, 5 runs (7 to 16 atoms): 20 to 85 s each on 4 vCPUs (AMD EPYC, Intel Xeon).", "ωB97X-D3(BJ) relaxations of a cation, with its vibrations, and its single points in four functionals and with spin–orbit coupling, in PySCF, 4 runs (7 to 16 atoms): 1,093 to 2,527 s each on 8 vCPUs (AMD EPYC, Intel Xeon).", "ωB97X-D3(BJ) relaxations of an anion, with its vibrations, and its single points in four functionals and with spin–orbit coupling, in PySCF, 9 runs (7 to 16 atoms): 1,281 to 4,533 s each on 8 vCPUs (AMD EPYC, Intel Xeon).", "ωB97X-D3(BJ) relaxations of an anion, with its vibrations, and its single points in four functionals and with spin–orbit coupling, in PySCF, 2 runs (14 to 16 atoms): 1,755 to 2,744 s each on 16 vCPUs (AMD EPYC).", "ωB97X-D3(BJ) relaxations of a neutral species, with its vibrations, and its single points in four functionals and with spin–orbit coupling, and its ions at that structure, its Hartree–Fock orbitals and its dipole in small fields, in PySCF, 3 runs (2 to 9 atoms): 21 to 157 s each on 4 vCPUs (AMD EPYC).", "ωB97X-D3(BJ) relaxations of a cation, with its vibrations, and its single points in four functionals and with spin–orbit coupling, in PySCF, 3 runs (2 to 9 atoms): 20 to 149 s each on 4 vCPUs (AMD EPYC).", "ωB97X-D3(BJ) relaxations of an anion, in PySCF, 2 runs (2 to 9 atoms): 14 to 109 s each on 4 vCPUs (AMD EPYC).", "search over shapes, conformers and spins, with the learned potential OrbMol-v2 (14 atoms): 31 s on 4 vCPUs (AMD EPYC).", "ωB97X-D3(BJ) relaxations of an anion, with its vibrations, and its single points in four functionals and with spin–orbit coupling, in PySCF (2 atoms): 55 s on 4 vCPUs (AMD EPYC).", "a repeat of two charges' ωB97M-V single points, for the orbital between them, in PySCF, 3 runs (16 atoms): 362 to 686 s each on 8 vCPUs (AMD EPYC, Intel Xeon)."]}